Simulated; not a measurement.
{"formula": "TiPd6Au5", "space_group": "Cmmm", "property": "orbital make-up of the electronic states", "method": {"name": "r²SCAN, with Löwdin's projections of the states", "program": "our DFT code", "known_error": "In our tests on 61 crystals, our DFT code and VASP agreed within 0.05 eV on a centre and 1 point on a share nine times in ten, but another choice of orbitals often changes a share by 10 to 60% of itself, and typically moves a centre by 0.1 eV, or by 0.3 for an early metal's d and 0.7 for a metal's p."}, "notes": ["Our DFT code projects the states on free atoms' orbitals, made orthogonal by Löwdin's method, and our own script averages over energy, so counts and shares are approximate.", "A shell's centre is the mean energy of the middle 80% of its filled states, over all its element's atoms, and its marks are the means around their 10% and 90% points. Its count includes its share of the bonds, so a formally empty shell has one too.", "Energies are from the Fermi level, and states are counted down to −12 eV, or −17 for Ti 3d. A shell may have gaps between its marks, so its centre is a mean and needn't be a level. Weight in a distant band can pull a mark far out, and the centre too.", "Densities of states are of both spins, and are converged to about 5%, except beside narrow peaks and in dips. Those at the Fermi level are averaged over about 0.1 eV, so beside a steep edge they take in its tail.", "The rest of the states lies in shells that aren't named, such as most elements' outer s, or in no orbital, as between the atoms. Most metals' empty p shells aren't projected on, so their neighbours' counts and shares take in part of that weight.", "These states are calculated without spin–orbit coupling, which would split Au 5d."], "values": {"filled_shells": {"Ti 3d": {"electrons_per_atom": 2.6, "centre_eV": -2.7, "lower_mark_eV": -5.4, "upper_mark_eV": -0.5}, "Pd 4d": {"electrons_per_atom": 9.4, "centre_eV": -2.58, "lower_mark_eV": -5.1, "upper_mark_eV": -0.9}, "Au 5d": {"electrons_per_atom": 9.7, "centre_eV": -4.28, "lower_mark_eV": -5.9, "upper_mark_eV": -1.7}}, "states_at_the_fermi_level_per_eV_per_atom": 0.39, "mean_states_per_eV_per_atom_in_ranges_from_the_fermi_level": {"−1.5 to 0 eV": 1.08, "−0.3 to 0 eV": 0.36, "0 to 0.3 eV": 0.34, "0 to 1.5 eV": 0.58}, "shares_at_the_fermi_level_percent": {"Pd 4d": 34, "Ti 3d": 18, "Au 5d": 13, "the rest": 35}, "states_at_the_fermi_level_per_eV_per_atom_of_its_element": {"Ti 3d": 0.83, "Pd 4d": 0.27, "Au 5d": 0.12}}, "structure": {"cell": {"a": 4.061, "b": 12.172, "c": 7.731}, "sites": [["Ti", "2a", 0, 0, 0], ["Pd", "4l", 0, 0.5, 0.2365], ["Pd", "8n", 0, 0.1624, 0.2435], ["Au", "2d", 0, 0, 0.5], ["Au", "4i", 0, 0.3344, 0], ["Au", "4j", 0, 0.3345, 0.5]], "relaxed_in": "r²SCAN", "starting_structure": "a calculated one from the Alexandria database"}, "ground_state": {"method": "r²SCAN", "program": "our DFT code", "energy_above_hull_meV_per_atom": 0, "magnetic_order": "none"}, "notes_on_the_results": {"notes": ["Within 1.5 eV of the Fermi level the density of states, per eV and atom and averaged over about 0.1 eV, is highest (1.82) at the lower end of that range. Within 1.5 eV of the Fermi level it is lowest (0.32) at +0.25 eV."]}, "run_times": {"this_property": ["Our DFT code, r²SCAN single point with density of states (12 atoms, 405 k-points, 2,601-point k-mesh for the density of states): 47 s on 16 vCPUs (AMD EPYC)."]}}